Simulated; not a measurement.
{"material": "amorphous Ga₀.₈Ti₀.₂O₁.₆ on 4H-SiC", "family": "amorphous insulators on GaN and silicon carbide", "design": {"channel": "4H-SiC", "host": "Ga", "guest": "Ti", "share": 0.2, "nitrogen": 0}, "what": "one periodic stack of amorphous Ga₀.₈Ti₀.₂O₁.₆ and 4H-SiC(0001), with two interfaces", "formula": "Ga32Ti8C120H24O76Si120", "method": "Quenched from the melt with the learned potential PET-MAD, and partly relaxed in r²SCAN with the channel's inner planes held. The barriers use this stack's line-up, HSE06 edges for the channel, and dielectric-dependent PBE0 edges for the vibrating glass. The channel is two mirrored halves, whose backs are capped with hydrogen and face each other across a gap.", "check_against_measurements": {"summary": "Barriers for holes were compared with 18 photoemission values from three groups, mostly of simple oxides on GaN. A change of insulator within one group's values was 0.63 eV off, against 1.03 eV for predicting no change, but among the metal oxides alone it was hardly better than predicting no change. Barriers for electrons failed the same check (1.6 eV off, no better than no change), and oxynitrides, the interface's own dipole and the other properties are unchecked.", "properties": {"barrier for holes": {"bar": "missed, with an error in a change of 0.63 eV, where 0.5 was allowed and predicting no change gives 1.03", "least_change_taken_as_resolved": "0.65 eV"}}, "failed": {"barrier for electrons": "an error in a change of 1.63 eV, against a bar of 0.50 and 1.60 for predicting no change"}}, "known_limit": "Against 12 measured cases on GaN and SiC, ten of this method's conduction edges were within about 0.8 eV, as often high as low. MgO's was about 3 eV too low, and that of an oxide of Al and Ti 1.5 eV too high. So a change in the barrier for electrons between insulators was no better than predicting none.", "caveats": ["By our own rule, a cell is partly crystallised if its cations' strongest Bragg peak is over half a perfect crystal's. Glassy ones have 0.15 to 0.4 of it, and some lie between.", "The hybrid's gaps of these glasses can miss those of real films by about 2 eV either way. Silica's is 9.9 eV against a measured 8.9 (Afanas'ev and Stesmans, 2000), and MgO's barriers on GaN are 2.3 eV for holes and 0.1 for electrons, against a measured 1.2 and 2.8 (Supardan and colleagues, 2019)."], "quench_ps": 13.8, "partly_crystallised": false, "strongest_bragg_peak_of_the_cations": 0.411, "barriers_ev": {"electrons": -0.363, "holes": 2.241}, "r2scan_gap_at_one_k_point_ev": 1.842, "largest_force_left_ev_angstrom": 0.096, "structure_from_learned_potential": {"lattice_angstrom": [[9.228, 5.328, 0.0], [-9.228, 5.328, 0.0], [0.0, 0.0, 44.59]], "sites_fractional": [["Si", 0.0055, 0.5012, 0.6155], ["Si", 0.1713, 0.8384, 0.6138], ["Si", 0.0044, 0.006, 0.6141], ["Si", 0.1751, 0.3413, 0.6164], ["Si", 0.3395, 0.6745, 0.6141], ["Si", 0.3417, 0.1755, 0.616], ["Si", 0.5023, 0.5051, 0.6139], ["Si", 0.6708, 0.8399, 0.6139], ["Si", 0.5036, 0.0034, 0.6148], ["Si", 0.6702, 0.3374, 0.6137], ["Si", 0.8364, 0.6724, 0.6131], ["Si", 0.8364, 0.1693, 0.6152], ["C", 0.1691, 0.6691, 0.6008], ["C", 0.338, 0.0059, 0.6011], ["C", 0.1733, 0.1739, 0.6017], ["C", 0.3368, 0.5058, 0.6003], ["C", 0.5041, 0.8386, 0.6], ["C", 0.5051, 0.3396, 0.6001], ["C", 0.6692, 0.6712, 0.6001], ["C", 0.8368, 0.0048, 0.6003], ["C", 0.6697, 0.1698, 0.6005], ["C", 0.8394, 0.5043, 0.6013], ["C", 0.0039, 0.8375, 0.5997], ["C", 0.0048, 0.3357, 0.6015], ["Si", 0.1665, 0.6665, 0.5582], ["Si", 0.3342, 0.0014, 0.5584], ["Si", 0.1681, 0.1684, 0.5588], ["Si", 0.3335, 0.5007, 0.5582], ["Si", 0.5006, 0.8341, 0.5579], ["Si", 0.5005, 0.3341, 0.5581], ["Si", 0.6668, 0.6673, 0.5578], ["Si", 0.8337, 0.001, 0.5581], ["Si", 0.6668, 0.1667, 0.5582], ["Si", 0.8347, 0.5006, 0.5583], ["Si", 0.0006, 0.834, 0.5578], ["Si", 0.001, 0.3335, 0.5587], ["C", 0.1667, 0.5, 0.5441], ["C", 0.3333, 0.8333, 0.5441], ["C", 0.1667, 1.0, 0.5441], ["C", 0.3333, 0.3333, 0.5441], ["C", 0.5, 0.6667, 0.5441], ["C", 0.5, 0.1667, 0.5441], ["C", 0.6667, 0.5, 0.5441], ["C", 0.8333, 0.8333, 0.5441], ["C", 0.6667, 1.0, 0.5441], ["C", 0.8333, 0.3333, 0.5441], ["C", 0.0, 0.6667, 0.5441], ["C", 0.0, 0.1667, 0.5441], ["Si", 0.1667, 0.5, 0.5016], ["Si", 0.3333, 0.8333, 0.5016], ["Si", 0.1667, 1.0, 0.5016], ["Si", 0.3333, 0.3333, 0.5016], ["Si", 0.5, 0.6667, 0.5016], ["Si", 0.5, 0.1667, 0.5016], ["Si", 0.6667, 0.5, 0.5016], ["Si", 0.8333, 0.8333, 0.5016], ["Si", 0.6667, 1.0, 0.5016], ["Si", 0.8333, 0.3333, 0.5016], ["Si", 0.0, 0.6667, 0.5016], ["Si", 0.0, 0.1667, 0.5016], ["C", 0.1667, 0.6667, 0.4875], ["C", 0.3333, 0.0, 0.4875], ["C", 0.1667, 0.1667, 0.4875], ["C", 0.3333, 0.5, 0.4875], ["C", 0.5, 0.8333, 0.4875], ["C", 0.5, 0.3333, 0.4875], ["C", 0.6667, 0.6667, 0.4875], ["C", 0.8333, 0.0, 0.4875], ["C", 0.6667, 0.1667, 0.4875], ["C", 0.8333, 0.5, 0.4875], ["C", 0.0, 0.8333, 0.4875], ["C", 0.0, 0.3333, 0.4875], ["Si", 0.1667, 0.6667, 0.4452], ["Si", 0.3333, 0.0, 0.4452], ["Si", 0.1667, 0.1667, 0.4452], ["Si", 0.3333, 0.5, 0.4452], ["Si", 0.5, 0.8333, 0.4452], ["Si", 0.5, 0.3333, 0.4452], ["Si", 0.6667, 0.6667, 0.4452], ["Si", 0.8333, 0.0, 0.4452], ["Si", 0.6667, 0.1667, 0.4452], ["Si", 0.8333, 0.5, 0.4452], ["Si", 0.0, 0.8333, 0.4452], ["Si", 0.0, 0.3333, 0.4452], ["C", 1.0, 0.5, 0.4312], ["C", 0.1667, 0.8333, 0.4312], ["C", 0.0, 0.0, 0.4312], ["C", 0.1667, 0.3333, 0.4312], ["C", 0.3333, 0.6667, 0.4312], ["C", 0.3333, 0.1667, 0.4312], ["C", 0.5, 0.5, 0.4312], ["C", 0.6667, 0.8333, 0.4312], ["C", 0.5, 1.0, 0.4312], ["C", 0.6667, 0.3333, 0.4312], ["C", 0.8333, 0.6667, 0.4312], ["C", 0.8333, 0.1667, 0.4312], ["Si", 1.0, 0.5, 0.3887], ["Si", 0.1667, 0.8333, 0.3887], ["Si", 0.0, 0.0, 0.3887], ["Si", 0.1667, 0.3333, 0.3887], ["Si", 0.3333, 0.6667, 0.3887], ["Si", 0.3333, 0.1667, 0.3887], ["Si", 0.5, 0.5, 0.3887], ["Si", 0.6667, 0.8333, 0.3887], ["Si", 0.5, 1.0, 0.3887], ["Si", 0.6667, 0.3333, 0.3887], ["Si", 0.8333, 0.6667, 0.3887], ["Si", 0.8333, 0.1667, 0.3887], ["C", 0.1667, 0.6667, 0.3746], ["C", 0.3333, 0.0, 0.3746], ["C", 0.1667, 0.1667, 0.3746], ["C", 0.3333, 0.5, 0.3746], ["C", 0.5, 0.8333, 0.3746], ["C", 0.5, 0.3333, 0.3746], ["C", 0.6667, 0.6667, 0.3746], ["C", 0.8333, 0.0, 0.3746], ["C", 0.6667, 0.1667, 0.3746], ["C", 0.8333, 0.5, 0.3746], ["C", 0.0, 0.8333, 0.3746], ["C", 0.0, 0.3333, 0.3746], ["H", 0.1667, 0.6667, 0.3506], ["H", 0.3333, 0.0, 0.3506], ["H", 0.1667, 0.1667, 0.3506], ["H", 0.3333, 0.5, 0.3506], ["H", 0.5, 0.8333, 0.3506], ["H", 0.5, 0.3333, 0.3506], ["H", 0.6667, 0.6667, 0.3506], ["H", 0.8333, 0.0, 0.3506], ["H", 0.6667, 0.1667, 0.3506], ["H", 0.8333, 0.5, 0.3506], ["H", 0.0, 0.8333, 0.3506], ["H", 0.0, 0.3333, 0.3506], ["Si", 0.9944, 0.4978, 0.0008], ["Si", 0.1602, 0.8317, 0.0002], ["Si", 0.9978, 0.0013, 0.0003], ["Si", 0.1668, 0.3345, 0.0003], ["Si", 0.3301, 0.6676, 0.9998], ["Si", 0.3292, 0.1635, 0.0002], ["Si", 0.4969, 0.4992, 0.9993], ["Si", 0.6619, 0.8372, 0.997], ["Si", 0.4954, 0.9989, 0.9987], ["Si", 0.6649, 0.333, 0.0006], ["Si", 0.8264, 0.6643, 0.9988], ["Si", 0.8325, 0.1687, 0.0008], ["C", 0.1619, 0.6658, 0.0143], ["C", 0.3295, 0.998, 0.0139], ["C", 0.1652, 0.1668, 0.0145], ["C", 0.3322, 0.5008, 0.0138], ["C", 0.4971, 0.8345, 0.0135], ["C", 0.4968, 0.3318, 0.0138], ["C", 0.6618, 0.6689, 0.0128], ["C", 0.8307, 0.0004, 0.0134], ["C", 0.6639, 0.1655, 0.0138], ["C", 0.8298, 0.4995, 0.0146], ["C", 0.9947, 0.8328, 0.0136], ["C", 0.9995, 0.3339, 0.0145], ["Si", 0.1659, 0.6667, 0.0564], ["Si", 0.3329, 0.9995, 0.0563], ["Si", 0.1665, 0.1667, 0.0566], ["Si", 0.3336, 0.5004, 0.0562], ["Si", 0.4998, 0.8337, 0.0558], ["Si", 0.4995, 0.3332, 0.0563], ["Si", 0.6656, 0.6675, 0.0555], ["Si", 0.8325, 0.9996, 0.056], ["Si", 0.6661, 0.1662, 0.0563], ["Si", 0.8327, 0.5001, 0.0565], ["Si", 0.9988, 0.833, 0.0561], ["Si", 0.0001, 0.3335, 0.0566], ["C", 0.1667, 0.5, 0.0705], ["C", 0.3333, 0.8333, 0.0705], ["C", 0.1667, 1.0, 0.0705], ["C", 0.3333, 0.3333, 0.0705], ["C", 0.5, 0.6667, 0.0705], ["C", 0.5, 0.1667, 0.0705], ["C", 0.6667, 0.5, 0.0705], ["C", 0.8333, 0.8333, 0.0705], ["C", 0.6667, 1.0, 0.0705], ["C", 0.8333, 0.3333, 0.0705], ["C", 0.0, 0.6667, 0.0705], ["C", 0.0, 0.1667, 0.0705], ["Si", 0.1667, 0.5, 0.1129], ["Si", 0.3333, 0.8333, 0.1129], ["Si", 0.1667, 1.0, 0.1129], ["Si", 0.3333, 0.3333, 0.1129], ["Si", 0.5, 0.6667, 0.1129], ["Si", 0.5, 0.1667, 0.1129], ["Si", 0.6667, 0.5, 0.1129], ["Si", 0.8333, 0.8333, 0.1129], ["Si", 0.6667, 1.0, 0.1129], ["Si", 0.8333, 0.3333, 0.1129], ["Si", 0.0, 0.6667, 0.1129], ["Si", 0.0, 0.1667, 0.1129], ["C", 0.1667, 0.6667, 0.1271], ["C", 0.3333, 0.0, 0.1271], ["C", 0.1667, 0.1667, 0.1271], ["C", 0.3333, 0.5, 0.1271], ["C", 0.5, 0.8333, 0.1271], ["C", 0.5, 0.3333, 0.1271], ["C", 0.6667, 0.6667, 0.1271], ["C", 0.8333, 0.0, 0.1271], ["C", 0.6667, 0.1667, 0.1271], ["C", 0.8333, 0.5, 0.1271], ["C", 0.0, 0.8333, 0.1271], ["C", 0.0, 0.3333, 0.1271], ["Si", 0.1667, 0.6667, 0.1694], ["Si", 0.3333, 0.0, 0.1694], ["Si", 0.1667, 0.1667, 0.1694], ["Si", 0.3333, 0.5, 0.1694], ["Si", 0.5, 0.8333, 0.1694], ["Si", 0.5, 0.3333, 0.1694], ["Si", 0.6667, 0.6667, 0.1694], ["Si", 0.8333, 0.0, 0.1694], ["Si", 0.6667, 0.1667, 0.1694], ["Si", 0.8333, 0.5, 0.1694], ["Si", 0.0, 0.8333, 0.1694], ["Si", 0.0, 0.3333, 0.1694], ["C", 1.0, 0.5, 0.1834], ["C", 0.1667, 0.8333, 0.1834], ["C", 0.0, 0.0, 0.1834], ["C", 0.1667, 0.3333, 0.1834], ["C", 0.3333, 0.6667, 0.1834], ["C", 0.3333, 0.1667, 0.1834], ["C", 0.5, 0.5, 0.1834], ["C", 0.6667, 0.8333, 0.1834], ["C", 0.5, 1.0, 0.1834], ["C", 0.6667, 0.3333, 0.1834], ["C", 0.8333, 0.6667, 0.1834], ["C", 0.8333, 0.1667, 0.1834], ["Si", 1.0, 0.5, 0.2259], ["Si", 0.1667, 0.8333, 0.2259], ["Si", 0.0, 0.0, 0.2259], ["Si", 0.1667, 0.3333, 0.2259], ["Si", 0.3333, 0.6667, 0.2259], ["Si", 0.3333, 0.1667, 0.2259], ["Si", 0.5, 0.5, 0.2259], ["Si", 0.6667, 0.8333, 0.2259], ["Si", 0.5, 1.0, 0.2259], ["Si", 0.6667, 0.3333, 0.2259], ["Si", 0.8333, 0.6667, 0.2259], ["Si", 0.8333, 0.1667, 0.2259], ["C", 0.1667, 0.6667, 0.24], ["C", 0.3333, 0.0, 0.24], ["C", 0.1667, 0.1667, 0.24], ["C", 0.3333, 0.5, 0.24], ["C", 0.5, 0.8333, 0.24], ["C", 0.5, 0.3333, 0.24], ["C", 0.6667, 0.6667, 0.24], ["C", 0.8333, 0.0, 0.24], ["C", 0.6667, 0.1667, 0.24], ["C", 0.8333, 0.5, 0.24], ["C", 0.0, 0.8333, 0.24], ["C", 0.0, 0.3333, 0.24], ["H", 0.1667, 0.6667, 0.264], ["H", 0.3333, 0.0, 0.264], ["H", 0.1667, 0.1667, 0.264], ["H", 0.3333, 0.5, 0.264], ["H", 0.5, 0.8333, 0.264], ["H", 0.5, 0.3333, 0.264], ["H", 0.6667, 0.6667, 0.264], ["H", 0.8333, 0.0, 0.264], ["H", 0.6667, 0.1667, 0.264], ["H", 0.8333, 0.5, 0.264], ["H", 0.0, 0.8333, 0.264], ["H", 0.0, 0.3333, 0.264], ["Ga", 0.8172, 0.3223, 0.9357], ["O", 0.8633, 0.5053, 0.7041], ["O", 0.6494, 0.1516, 0.9189], ["O", 0.5041, 0.5167, 0.6509], ["Ga", 0.1038, 0.7426, 0.8297], ["Ga", 0.7943, 0.5616, 0.8816], ["O", 0.5612, 0.016, 0.7673], ["O", 0.4948, 0.0048, 0.9619], ["Ti", 0.9626, 0.2423, 0.8767], ["O", 0.3677, 0.2018, 0.6521], ["O", 0.1809, 0.9405, 0.8557], ["O", 0.6875, 0.6528, 0.8116], ["O", 0.6911, 0.1932, 0.6956], ["O", 0.1996, 0.177, 0.7031], ["Ga", 0.5538, 0.6785, 0.8955], ["O", 0.1698, 0.3284, 0.9635], ["O", 0.047, 0.5661, 0.8112], ["O", 0.5215, 0.3668, 0.699], ["O", 0.0041, 0.9995, 0.6502], ["Ga", 0.6441, 0.9791, 0.9328], ["O", 0.9768, 0.929, 0.76], ["O", 0.4732, 0.3102, 0.9194], ["O", 0.2033, 0.696, 0.6981], ["O", 0.6776, 0.6146, 0.9067], ["Ti", 0.704, 0.4901, 0.7248], ["O", 0.6886, 0.667, 0.7074], ["O", 0.1865, 0.8814, 0.7433], ["Ga", 0.5734, 0.8737, 0.7424], ["O", 0.3987, 0.7317, 0.7609], ["Ga", 0.4161, 0.8676, 0.7916], ["Ga", 0.2003, 0.5379, 0.6745], ["O", 0.7975, 0.4624, 0.9148], ["O", 0.2888, 0.4908, 0.7055], ["O", 0.5271, 0.8436, 0.9004], ["O", 0.5288, 0.8591, 0.8238], ["O", 0.4927, 0.4824, 0.9623], ["Ga", 0.7005, 0.0252, 0.6804], ["O", 0.2931, 0.1467, 0.7607], ["O", 0.2697, 0.7544, 0.8592], ["O", 0.3164, 0.6668, 0.9637], ["O", 0.8186, 0.976, 0.7043], ["O", 0.0119, 0.8746, 0.9077], ["Ti", 0.258, 0.5783, 0.8806], ["Ga", 0.5221, 0.2054, 0.6798], ["Ga", 0.6699, 0.4989, 0.9404], ["O", 0.9906, 0.8169, 0.7055], ["O", 0.8398, 0.0367, 0.9138], ["Ga", 0.6677, 0.2182, 0.7735], ["O", 0.1681, 0.8398, 0.6506], ["O", 0.8117, 0.6501, 0.9631], ["O", 0.5337, 0.881, 0.7024], ["O", 0.8626, 0.2878, 0.7786], ["O", 0.1648, 0.1845, 0.9185], ["O", 0.665, 0.428, 0.8543], ["Ga", 0.1556, 0.6582, 0.9478], ["O", 0.6438, 0.3406, 0.749], ["Ga", 0.6526, 0.2434, 0.8491], ["Ga", 0.4718, 0.1345, 0.9326], ["Ga", 0.2575, 0.0669, 0.7214], ["O", 0.2527, 0.8734, 0.801], ["Ti", 0.0327, 0.4444, 0.7825], ["O", 0.9963, 0.8367, 0.8111], ["O", 0.6774, 0.3399, 0.6505], ["O", 0.1558, 0.1228, 0.8054], ["O", 0.6182, 0.2754, 0.8088], ["O", 0.6702, 0.84, 0.651], ["O", 0.0083, 0.0152, 0.9631], ["O", 0.9725, 0.3133, 0.9148], ["O", 0.3389, 0.688, 0.6508], ["Ga", 0.9996, 0.1756, 0.9407], ["Ga", 0.333, 0.3359, 0.6829], ["O", 0.6685, 0.3347, 0.9636], ["Ga", 0.3646, 0.8637, 0.6816], ["Ga", 0.5946, 0.7308, 0.8332], ["Ga", 0.5963, 0.4394, 0.8156], ["O", 0.5019, 0.077, 0.8607], ["O", 0.0091, 0.485, 0.6536], ["Ga", 0.2745, 0.2895, 0.7838], ["O", 0.8431, 0.181, 0.9636], ["O", 0.4317, 0.4228, 0.8027], ["Ga", 0.8318, 0.3576, 0.6755], ["O", 0.9918, 0.4953, 0.9635], ["O", 0.1912, 0.4054, 0.7719], ["Ti", 0.3337, 0.3505, 0.9321], ["O", 0.3206, 0.151, 0.963], ["O", 0.707, 0.8278, 0.7576], ["O", 0.1487, 0.824, 0.963], ["O", 0.0847, 0.5601, 0.748], ["Ga", 0.8773, 0.9176, 0.8906], ["O", 0.9768, 0.68, 0.866], ["O", 0.128, 0.4145, 0.8638], ["Ga", 0.6586, 0.6744, 0.6683], ["Ga", 0.1508, 0.0034, 0.9383], ["Ti", 0.1506, 0.8303, 0.8891], ["Ga", 0.8295, 0.7635, 0.7833], ["Ga", 0.2646, 0.5587, 0.742], ["O", 0.1667, 0.6613, 0.9074], ["Ga", 0.4706, 0.8981, 0.8632], ["O", 0.8324, 0.1703, 0.6519], ["O", 0.5054, 0.9993, 0.6517], ["O", 0.8251, 0.642, 0.7526], ["Ti", 0.8394, 0.8501, 0.7257], ["O", 0.3537, 0.5147, 0.9102], ["O", 0.8336, 0.6871, 0.6503], ["Ga", 0.0563, 0.6935, 0.7234], ["O", 0.1989, 0.3682, 0.6533], ["O", 0.9812, 0.0723, 0.8622], ["O", 0.6579, 0.855, 0.9608], ["O", 0.8252, 0.2485, 0.8573], ["Ga", 0.0759, 0.0119, 0.8376], ["O", 0.7205, 0.8007, 0.8665], ["O", 0.3814, 0.0346, 0.6987], ["Ga", 0.0126, 0.8495, 0.6661], ["O", 0.4384, 0.6239, 0.8594], ["O", 0.2922, 0.9835, 0.9145], ["Ti", 0.1528, 0.9626, 0.7775]]}, "structure_after_r2scan": {"lattice_angstrom": [[9.228, 5.328, 0.0], [-9.228, 5.328, 0.0], [0.0, 0.0, 44.59]], "sites_fractional": [["Si", 0.0047, 0.4986, 0.6156], ["Si", 0.1702, 0.8357, 0.614], ["Si", 0.0037, 0.0033, 0.6145], ["Si", 0.1739, 0.3382, 0.6161], ["Si", 0.3389, 0.6723, 0.614], ["Si", 0.3405, 0.1723, 0.6158], ["Si", 0.5013, 0.5022, 0.6139], ["Si", 0.67, 0.8374, 0.614], ["Si", 0.5028, 0.0013, 0.6146], ["Si", 0.6695, 0.3349, 0.6139], ["Si", 0.8354, 0.6698, 0.6131], ["Si", 0.8359, 0.1669, 0.6151], ["C", 0.1686, 0.6671, 0.601], ["C", 0.3368, 0.0032, 0.6011], ["C", 0.1721, 0.171, 0.6018], ["C", 0.3361, 0.5037, 0.6004], ["C", 0.5037, 0.8366, 0.6001], ["C", 0.5043, 0.3371, 0.6003], ["C", 0.6683, 0.6689, 0.6001], ["C", 0.8365, 0.0024, 0.6005], ["C", 0.6693, 0.1679, 0.6005], ["C", 0.8384, 0.5022, 0.6015], ["C", 0.0032, 0.8353, 0.5999], ["C", 0.004, 0.3335, 0.6015], ["Si", 0.1664, 0.6661, 0.5583], ["Si", 0.334, 0.0009, 0.5584], ["Si", 0.1678, 0.1678, 0.5588], ["Si", 0.3335, 0.5004, 0.5582], ["Si", 0.5006, 0.8339, 0.5579], ["Si", 0.5005, 0.3337, 0.5581], ["Si", 0.6666, 0.667, 0.5579], ["Si", 0.8337, 0.0005, 0.5582], ["Si", 0.6668, 0.1664, 0.5582], ["Si", 0.8346, 0.5002, 0.5583], ["Si", 0.0006, 0.8337, 0.5579], ["Si", 0.0009, 0.3331, 0.5586], ["C", 0.1667, 0.5, 0.5441], ["C", 0.3333, 0.8333, 0.5441], ["C", 0.1667, 1.0, 0.5441], ["C", 0.3333, 0.3333, 0.5441], ["C", 0.5, 0.6667, 0.5441], ["C", 0.5, 0.1667, 0.5441], ["C", 0.6667, 0.5, 0.5441], ["C", 0.8333, 0.8333, 0.5441], ["C", 0.6667, 1.0, 0.5441], ["C", 0.8333, 0.3333, 0.5441], ["C", 0.0, 0.6667, 0.5441], ["C", 0.0, 0.1667, 0.5441], ["Si", 0.1667, 0.5, 0.5016], ["Si", 0.3333, 0.8333, 0.5016], ["Si", 0.1667, 1.0, 0.5016], ["Si", 0.3333, 0.3333, 0.5016], ["Si", 0.5, 0.6667, 0.5016], ["Si", 0.5, 0.1667, 0.5016], ["Si", 0.6667, 0.5, 0.5016], ["Si", 0.8333, 0.8333, 0.5016], ["Si", 0.6667, 1.0, 0.5016], ["Si", 0.8333, 0.3333, 0.5016], ["Si", 0.0, 0.6667, 0.5016], ["Si", 0.0, 0.1667, 0.5016], ["C", 0.1667, 0.6667, 0.4875], ["C", 0.3333, 0.0, 0.4875], ["C", 0.1667, 0.1667, 0.4875], ["C", 0.3333, 0.5, 0.4875], ["C", 0.5, 0.8333, 0.4875], ["C", 0.5, 0.3333, 0.4875], ["C", 0.6667, 0.6667, 0.4875], ["C", 0.8333, 0.0, 0.4875], ["C", 0.6667, 0.1667, 0.4875], ["C", 0.8333, 0.5, 0.4875], ["C", 0.0, 0.8333, 0.4875], ["C", 0.0, 0.3333, 0.4875], ["Si", 0.1667, 0.6667, 0.4452], ["Si", 0.3333, 0.0, 0.4452], ["Si", 0.1667, 0.1667, 0.4452], ["Si", 0.3333, 0.5, 0.4452], ["Si", 0.5, 0.8333, 0.4452], ["Si", 0.5, 0.3333, 0.4452], ["Si", 0.6667, 0.6667, 0.4452], ["Si", 0.8333, 0.0, 0.4452], ["Si", 0.6667, 0.1667, 0.4452], ["Si", 0.8333, 0.5, 0.4452], ["Si", 0.0, 0.8333, 0.4452], ["Si", 0.0, 0.3333, 0.4452], ["C", 1.0, 0.5, 0.4312], ["C", 0.1667, 0.8333, 0.4312], ["C", 0.0, 0.0, 0.4312], ["C", 0.1667, 0.3333, 0.4312], ["C", 0.3333, 0.6667, 0.4312], ["C", 0.3333, 0.1667, 0.4312], ["C", 0.5, 0.5, 0.4312], ["C", 0.6667, 0.8333, 0.4312], ["C", 0.5, 1.0, 0.4312], ["C", 0.6667, 0.3333, 0.4312], ["C", 0.8333, 0.6667, 0.4312], ["C", 0.8333, 0.1667, 0.4312], ["Si", 1.0, 0.5, 0.3887], ["Si", 0.1667, 0.8333, 0.3887], ["Si", 0.0, 0.0, 0.3887], ["Si", 0.1667, 0.3333, 0.3887], ["Si", 0.3333, 0.6667, 0.3887], ["Si", 0.3333, 0.1667, 0.3887], ["Si", 0.5, 0.5, 0.3887], ["Si", 0.6667, 0.8333, 0.3887], ["Si", 0.5, 1.0, 0.3887], ["Si", 0.6667, 0.3333, 0.3887], ["Si", 0.8333, 0.6667, 0.3887], ["Si", 0.8333, 0.1667, 0.3887], ["C", 0.1667, 0.6667, 0.3746], ["C", 0.3333, 0.0, 0.3746], ["C", 0.1667, 0.1667, 0.3746], ["C", 0.3333, 0.5, 0.3746], ["C", 0.5, 0.8333, 0.3746], ["C", 0.5, 0.3333, 0.3746], ["C", 0.6667, 0.6667, 0.3746], ["C", 0.8333, 0.0, 0.3746], ["C", 0.6667, 0.1667, 0.3746], ["C", 0.8333, 0.5, 0.3746], ["C", 0.0, 0.8333, 0.3746], ["C", 0.0, 0.3333, 0.3746], ["H", 0.1667, 0.6667, 0.3506], ["H", 0.3333, 0.0, 0.3506], ["H", 0.1667, 0.1667, 0.3506], ["H", 0.3333, 0.5, 0.3506], ["H", 0.5, 0.8333, 0.3506], ["H", 0.5, 0.3333, 0.3506], ["H", 0.6667, 0.6667, 0.3506], ["H", 0.8333, 0.0, 0.3506], ["H", 0.6667, 0.1667, 0.3506], ["H", 0.8333, 0.5, 0.3506], ["H", 0.0, 0.8333, 0.3506], ["H", 0.0, 0.3333, 0.3506], ["Si", 0.9933, 0.4946, 0.001], ["Si", 0.1595, 0.829, 0.0006], ["Si", 0.9965, 0.9979, 0.0007], ["Si", 0.1656, 0.3311, 0.0003], ["Si", 0.3295, 0.6648, 0.9998], ["Si", 0.3277, 0.1604, 0.0005], ["Si", 0.4962, 0.4957, 0.9993], ["Si", 0.6611, 0.8342, 0.9973], ["Si", 0.4942, 0.9959, 0.999], ["Si", 0.664, 0.3298, 0.001], ["Si", 0.8263, 0.6619, 0.9992], ["Si", 0.8314, 0.1655, 0.001], ["C", 0.1614, 0.6633, 0.0142], ["C", 0.3286, 0.9955, 0.0139], ["C", 0.1641, 0.1641, 0.0146], ["C", 0.3316, 0.4982, 0.0135], ["C", 0.4963, 0.8317, 0.0135], ["C", 0.496, 0.329, 0.0138], ["C", 0.6613, 0.6661, 0.0127], ["C", 0.8298, 0.9977, 0.0135], ["C", 0.6629, 0.1627, 0.0138], ["C", 0.8291, 0.497, 0.0147], ["C", 0.9942, 0.8303, 0.0137], ["C", 0.9985, 0.3311, 0.0144], ["Si", 0.1657, 0.6662, 0.0565], ["Si", 0.3326, 0.999, 0.0563], ["Si", 0.1664, 0.1663, 0.0566], ["Si", 0.3335, 0.4999, 0.0561], ["Si", 0.4996, 0.8331, 0.0559], ["Si", 0.4992, 0.3326, 0.0563], ["Si", 0.6653, 0.6669, 0.0556], ["Si", 0.8324, 0.9991, 0.0561], ["Si", 0.6659, 0.1657, 0.0564], ["Si", 0.8326, 0.4996, 0.0566], ["Si", 0.9987, 0.8326, 0.0563], ["Si", 1.0, 0.333, 0.0566], ["C", 0.1667, 0.5, 0.0705], ["C", 0.3333, 0.8333, 0.0705], ["C", 0.1667, 1.0, 0.0705], ["C", 0.3333, 0.3333, 0.0705], ["C", 0.5, 0.6667, 0.0705], ["C", 0.5, 0.1667, 0.0705], ["C", 0.6667, 0.5, 0.0705], ["C", 0.8333, 0.8333, 0.0705], ["C", 0.6667, 1.0, 0.0705], ["C", 0.8333, 0.3333, 0.0705], ["C", 0.0, 0.6667, 0.0705], ["C", 0.0, 0.1667, 0.0705], ["Si", 0.1667, 0.5, 0.1129], ["Si", 0.3333, 0.8333, 0.1129], ["Si", 0.1667, 1.0, 0.1129], ["Si", 0.3333, 0.3333, 0.1129], ["Si", 0.5, 0.6667, 0.1129], ["Si", 0.5, 0.1667, 0.1129], ["Si", 0.6667, 0.5, 0.1129], ["Si", 0.8333, 0.8333, 0.1129], ["Si", 0.6667, 1.0, 0.1129], ["Si", 0.8333, 0.3333, 0.1129], ["Si", 0.0, 0.6667, 0.1129], ["Si", 0.0, 0.1667, 0.1129], ["C", 0.1667, 0.6667, 0.1271], ["C", 0.3333, 0.0, 0.1271], ["C", 0.1667, 0.1667, 0.1271], ["C", 0.3333, 0.5, 0.1271], ["C", 0.5, 0.8333, 0.1271], ["C", 0.5, 0.3333, 0.1271], ["C", 0.6667, 0.6667, 0.1271], ["C", 0.8333, 0.0, 0.1271], ["C", 0.6667, 0.1667, 0.1271], ["C", 0.8333, 0.5, 0.1271], ["C", 0.0, 0.8333, 0.1271], ["C", 0.0, 0.3333, 0.1271], ["Si", 0.1667, 0.6667, 0.1694], ["Si", 0.3333, 0.0, 0.1694], ["Si", 0.1667, 0.1667, 0.1694], ["Si", 0.3333, 0.5, 0.1694], ["Si", 0.5, 0.8333, 0.1694], ["Si", 0.5, 0.3333, 0.1694], ["Si", 0.6667, 0.6667, 0.1694], ["Si", 0.8333, 0.0, 0.1694], ["Si", 0.6667, 0.1667, 0.1694], ["Si", 0.8333, 0.5, 0.1694], ["Si", 0.0, 0.8333, 0.1694], ["Si", 0.0, 0.3333, 0.1694], ["C", 1.0, 0.5, 0.1834], ["C", 0.1667, 0.8333, 0.1834], ["C", 0.0, 0.0, 0.1834], ["C", 0.1667, 0.3333, 0.1834], ["C", 0.3333, 0.6667, 0.1834], ["C", 0.3333, 0.1667, 0.1834], ["C", 0.5, 0.5, 0.1834], ["C", 0.6667, 0.8333, 0.1834], ["C", 0.5, 1.0, 0.1834], ["C", 0.6667, 0.3333, 0.1834], ["C", 0.8333, 0.6667, 0.1834], ["C", 0.8333, 0.1667, 0.1834], ["Si", 1.0, 0.5, 0.2259], ["Si", 0.1667, 0.8333, 0.2259], ["Si", 0.0, 0.0, 0.2259], ["Si", 0.1667, 0.3333, 0.2259], ["Si", 0.3333, 0.6667, 0.2259], ["Si", 0.3333, 0.1667, 0.2259], ["Si", 0.5, 0.5, 0.2259], ["Si", 0.6667, 0.8333, 0.2259], ["Si", 0.5, 1.0, 0.2259], ["Si", 0.6667, 0.3333, 0.2259], ["Si", 0.8333, 0.6667, 0.2259], ["Si", 0.8333, 0.1667, 0.2259], ["C", 0.1667, 0.6667, 0.24], ["C", 0.3333, 0.0, 0.24], ["C", 0.1667, 0.1667, 0.24], ["C", 0.3333, 0.5, 0.24], ["C", 0.5, 0.8333, 0.24], ["C", 0.5, 0.3333, 0.24], ["C", 0.6667, 0.6667, 0.24], ["C", 0.8333, 0.0, 0.24], ["C", 0.6667, 0.1667, 0.24], ["C", 0.8333, 0.5, 0.24], ["C", 0.0, 0.8333, 0.24], ["C", 0.0, 0.3333, 0.24], ["H", 0.1667, 0.6667, 0.264], ["H", 0.3333, 0.0, 0.264], ["H", 0.1667, 0.1667, 0.264], ["H", 0.3333, 0.5, 0.264], ["H", 0.5, 0.8333, 0.264], ["H", 0.5, 0.3333, 0.264], ["H", 0.6667, 0.6667, 0.264], ["H", 0.8333, 0.0, 0.264], ["H", 0.6667, 0.1667, 0.264], ["H", 0.8333, 0.5, 0.264], ["H", 0.0, 0.8333, 0.264], ["H", 0.0, 0.3333, 0.264], ["Ga", 0.814, 0.313, 0.9363], ["O", 0.8628, 0.495, 0.7045], ["O", 0.6461, 0.1422, 0.9189], ["O", 0.5025, 0.5113, 0.651], ["Ga", 0.097, 0.724, 0.8301], ["Ga", 0.7879, 0.5462, 0.8819], ["O", 0.5554, 0.0004, 0.7677], ["O", 0.4913, 0.9989, 0.9621], ["Ti", 0.9565, 0.2242, 0.8778], ["O", 0.3645, 0.1942, 0.6522], ["O", 0.1747, 0.9205, 0.855], ["O", 0.6764, 0.6331, 0.8116], ["O", 0.6906, 0.184, 0.6957], ["O", 0.1988, 0.1689, 0.7039], ["Ga", 0.5459, 0.6635, 0.8961], ["O", 0.1674, 0.3209, 0.9634], ["O", 0.0409, 0.548, 0.8109], ["O", 0.5182, 0.3547, 0.699], ["O", 0.0032, 0.9952, 0.6506], ["Ga", 0.64, 0.9697, 0.9327], ["O", 0.9667, 0.906, 0.7604], ["O", 0.4652, 0.2941, 0.9191], ["O", 0.2033, 0.6867, 0.6978], ["O", 0.6708, 0.5999, 0.9068], ["Ti", 0.6974, 0.4747, 0.7246], ["O", 0.6826, 0.6556, 0.7072], ["O", 0.1803, 0.8668, 0.7427], ["Ga", 0.5667, 0.8601, 0.7421], ["O", 0.3933, 0.7163, 0.7606], ["Ga", 0.4097, 0.8501, 0.7915], ["Ga", 0.2015, 0.5303, 0.674], ["O", 0.7967, 0.4547, 0.9156], ["O", 0.2865, 0.4807, 0.7054], ["O", 0.523, 0.8311, 0.9007], ["O", 0.5197, 0.8394, 0.8237], ["O", 0.4926, 0.4747, 0.9622], ["Ga", 0.7014, 0.0172, 0.6803], ["O", 0.2848, 0.1278, 0.761], ["O", 0.263, 0.7356, 0.8593], ["O", 0.3156, 0.6634, 0.9637], ["O", 0.8166, 0.9645, 0.7043], ["O", 0.007, 0.8622, 0.9079], ["Ti", 0.2494, 0.5614, 0.8814], ["Ga", 0.5209, 0.1938, 0.6793], ["Ga", 0.6732, 0.4956, 0.9416], ["O", 0.983, 0.8017, 0.7054], ["O", 0.8382, 0.0287, 0.9132], ["Ga", 0.6631, 0.2028, 0.7732], ["O", 0.1663, 0.8357, 0.6509], ["O", 0.8142, 0.6482, 0.9633], ["O", 0.5317, 0.8721, 0.7021], ["O", 0.8586, 0.2718, 0.7771], ["O", 0.1603, 0.1733, 0.9188], ["O", 0.6598, 0.4101, 0.8548], ["Ga", 0.1538, 0.6533, 0.9485], ["O", 0.6385, 0.3235, 0.7483], ["Ga", 0.6482, 0.2259, 0.8493], ["Ga", 0.4669, 0.1227, 0.9327], ["Ga", 0.2553, 0.0554, 0.7214], ["O", 0.2439, 0.8526, 0.8005], ["Ti", 0.028, 0.4285, 0.7818], ["O", 0.9882, 0.8164, 0.8111], ["O", 0.6761, 0.3338, 0.6509], ["O", 0.1443, 0.1013, 0.8049], ["O", 0.6187, 0.2617, 0.8088], ["O", 0.6692, 0.8361, 0.6512], ["O", 0.0042, 0.0077, 0.9634], ["O", 0.9689, 0.3032, 0.915], ["O", 0.3398, 0.6843, 0.6509], ["Ga", 0.9974, 0.1676, 0.9413], ["Ga", 0.3302, 0.3235, 0.6821], ["O", 0.6673, 0.3295, 0.9638], ["Ga", 0.3642, 0.8551, 0.6809], ["Ga", 0.5867, 0.7126, 0.8337], ["Ga", 0.5896, 0.4205, 0.8164], ["O", 0.4954, 0.0588, 0.8599], ["O", 0.0084, 0.4805, 0.6536], ["Ga", 0.2652, 0.2692, 0.784], ["O", 0.8408, 0.1748, 0.9637], ["O", 0.4206, 0.3951, 0.8044], ["Ga", 0.831, 0.3484, 0.6752], ["O", 0.9907, 0.4905, 0.9637], ["O", 0.1876, 0.3905, 0.7719], ["Ti", 0.3314, 0.3373, 0.9326], ["O", 0.3169, 0.145, 0.9631], ["O", 0.7009, 0.8159, 0.7575], ["O", 0.1467, 0.8196, 0.9632], ["O", 0.0813, 0.5474, 0.7476], ["Ga", 0.8719, 0.9045, 0.8905], ["O", 0.9703, 0.6644, 0.8662], ["O", 0.1219, 0.3977, 0.8646], ["Ga", 0.6571, 0.6688, 0.668], ["Ga", 0.1453, 0.9921, 0.9388], ["Ti", 0.1445, 0.8162, 0.8896], ["Ga", 0.8193, 0.7449, 0.7836], ["Ga", 0.2595, 0.5434, 0.7419], ["O", 0.1615, 0.6504, 0.9079], ["Ga", 0.4635, 0.8797, 0.8632], ["O", 0.8323, 0.1662, 0.652], ["O", 0.5044, 0.9972, 0.6517], ["O", 0.807, 0.6203, 0.7532], ["Ti", 0.8323, 0.835, 0.7256], ["O", 0.3483, 0.5025, 0.9107], ["O", 0.8318, 0.6836, 0.6504], ["Ga", 0.0533, 0.6786, 0.7218], ["O", 0.197, 0.3615, 0.6532], ["O", 0.9787, 0.0572, 0.8624], ["O", 0.6576, 0.8508, 0.9609], ["O", 0.8188, 0.2281, 0.858], ["Ga", 0.0694, 0.9931, 0.8376], ["O", 0.7148, 0.7866, 0.8666], ["O", 0.3796, 0.0245, 0.6987], ["Ga", 0.0104, 0.8445, 0.6663], ["O", 0.4322, 0.6078, 0.8601], ["O", 0.2859, 0.9708, 0.9145], ["Ti", 0.1445, 0.9414, 0.7774]]}, "definitions": "The barrier for holes is the channel's valence edge less the insulator's, and that for electrons is the insulator's conduction edge less the channel's. By our own rule, the glass's valence edge passes over one filled level for every 20 anions, which in oxides usually puts it 0.2 to 0.7 eV under the highest, and with nitrogen can put it further. Its conduction edge passes over up to as many empty levels that are spread over fewer than ten atoms.", "run_times": ["r²SCAN and HSE06 on the channel's crystal (8 atoms): 8 s on 16 vCPUs (Intel Xeon).", "melt, quench and vibrations of the glass with PET-MAD, 6 runs (117 atoms): 940 to 2,335 s each on 4 vCPUs (AMD EPYC, Intel Xeon).", "r²SCAN relaxation of the glass in the DFT code, 6 runs (117 atoms): 275 to 607 s each on 16 vCPUs (Intel Xeon).", "levels of the glass in the DFT code, once with HSE06 and twice with dielectric-dependent PBE0, 6 runs (117 atoms): 354 to 518 s each on 16 vCPUs (AMD EPYC, Intel Xeon).", "melt and quench of the insulator on the channel with PET-MAD, 10 runs (284 atoms): 1,188 to 1,996 s each on 16 vCPUs (AMD EPYC).", "r²SCAN relaxation of the stack in the DFT code, 10 runs (380 atoms): 210 to 514 s each on 16 vCPUs (Intel Xeon)."]}